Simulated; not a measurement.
{"step": "Si3H8* → SiH3SiH2SiH2* + H*", "covered_by": "PF3*, 3 in the cell, or 2.9 a nm²", "face": "δ-Ni₂Si(100)", "about": "Part of a network of reactions for the thermal atomic layer deposition of Ni2Si on itself. The slab was cut from the crystal at rev-vdW-DF2's lattice (a = 5.016, b = 3.715, c = 7.040 Å), and is 6.9 Å thick, with its lowest 44% of atoms held and Ni outermost. In rev-vdW-DF2 it had the lowest surface energy, by only 1 to 3%, of 57 endings of 9 low-index faces that aren't polar, each in its smallest cell, at chemical potentials midway between those of the film's equilibria with its two neighbouring solids. In rev-vdW-DF2's tests of this slab with Cl, CO and an adatom, a finer k-mesh than the energies' moved an energy of adsorption by up to 0.007 eV (0.5%), a wider cell (where the site was the same) by 0.009 eV (0.7%), and more held layers by 0.07 eV (5.0%), where the percentages are of those energies' mean size. The film is taken to be this form of the crystal, though it may grow in another, or be amorphous.", "method": "Plane-wave PAW DFT in our DFT code. rev-vdW-DF2 made the structures and vibrations, from starts that learned potentials proposed, and r²SCAN+rVV10, optB88-vdW and RPBE are single points on those structures. optB88-vdW is close kin to rev-vdW-DF2, so their agreement shows little. RPBE has no dispersion, so it binds large fragments too weakly, to the slab and to each other. A star marks what is adsorbed. Energies are electronic, with no zero-point energy unless they say so. PET-MAD ran with D3 dispersion. The slab is Ni48Si24, with its lowest 32 atoms held, in a cell of 1.05 nm² by 25 Å, with a dipole correction. Its k-mesh is 2×2 shifted for structures and 3×3 for energies, which are extrapolated from a Gaussian smearing of 0.2 eV. Each energy had a search for lower electronic states. rev-vdW-DF2's also tested for a magnet, and the other methods have spin only where it found one. In a bond or a structure the slab's atoms are marked (s) and the layer's (l), and z is from the slab's highest atom under the layer alone. Atoms count as bonded within 1.22 times the sum of their covalent radii plus 0.1 Å, and hollows of different stacking aren't told apart. Wavenumbers are with the slab held still, so by the reduced mass the stretch of a bond to one of its atoms is too low, by up to about half where that atom is much the lighter. The layer is held still too, so the stretch of a heavy atom's bond to one of its light atoms can be several times too low. The layer's copies are spectators, and whatever the equation names is added to them. Every structure has that same count, which stay whole on the slab but are arranged anew, and its energy is taken against the layer alone, as its own search arranged it, which needn't be the lowest way. What is added can squeeze the spectators into the rest of a small cell, which can cost more than on a wide face at this coverage. Only a metal atom that is added, bare or in a complex, may bond to spectators, and not if one of its ligands is their like. Any other bond to one counts as another species, and so as another step. Whether such a layer would form, or last at a process's temperature, isn't tested here. Each reactant and product is at its lowest found, in a cell of its own with the whole layer. But Si3H8* was sought by landing the free molecule, so a lower form may lie behind a barrier. A path may pass through such a form, and the values still count from the given one.", "the_layer_alone_in_rev-vdW-DF2": {"copies_by_their_bonds": {"P to 1 Ni": 3}}, "search": "The learned potential PET-MAD began 18 scans and 40 guesses with the bonds half made, tried tops in 64 further arrangements of the spectators, and refined the lowest. DFT tried 4 of its lowest paths, and a lower one may exist. Moves between sites, of the spectators too, are taken to be faster than the step.", "known_errors": ["Against 15 barriers of small molecules on Ru, Rh, Ir and NiAl, derived from measurements (three are those of functionals that match molecular beams, one of them RPBE), the mean absolute error was 0.41 eV (46% of the mean size) in rev-vdW-DF2, 0.50 (55%) in r²SCAN+rVV10, 0.35 (39%) in optB88-vdW and 0.16 (18%) in RPBE. On average rev-vdW-DF2 put the 7 from the gas 0.56 eV (77%) too low, the 5 splittings on the surface 0.29 eV (31%) too low and the 3 recombinations 0.28 eV (22%) too high. In rev-vdW-DF2, 29 differences between them of over 0.2 eV (0.87 on average) were 58% off, and 86% had the right sign. So rev-vdW-DF2 missed our pass mark (0.2 eV and 25%, with differences under 50% off and 85% right in sign). RPBE met it. Trends between faces are barely tested. No measured case had a halogen, a precursor or a large ligand, or was on Mo or a silicide.", "That check is of clean faces. Among spectators only two values were checked, water's binding among O on Ru and CO's barrier to burning among O on Rh (with 0.44 of a layer, against the measured 0.5), and the mean absolute error was 0.18 eV (20% of the mean size) in rev-vdW-DF2, 0.33 (37%) in r²SCAN+rVV10, 0.18 (21%) in optB88-vdW and 0.27 (30%) in RPBE. These are too few for a pass.", "A lower arrangement may exist. A fragment that is no step's reactant has seldom had such a start.", "Of 161 random states and tops on covered faces, a search twice as long from another seed found one lower by over 0.1 eV for 29 (18%), by 1.12 eV at most, and only a higher one for 25. It found one for 1 of the 2 that had none.", "In 14 random cases with no spin in the narrower cells, VASP's r²SCAN+rVV10 gave the saddles' heights over their two ends within 0.008 eV of this program's on average (1.0% of their mean size), and 0.04 eV at worst."], "outcome": "The top is a saddle that was converged on DFT's forces, with a negative curvature along its mode. DFT relaxations from its two sides gave the structures before and after it. Those could stop at 0.05 eV/Å, so either may be a shelf and no true minimum.", "top_above_the_reactants_eV": {"covered": {"rev-vdW-DF2": 0.05, "r²SCAN+rVV10": 0.04, "optB88-vdW": 0.06, "RPBE": 0.05, "range": "0.02 eV, of values near zero (0.02 eV without RPBE)"}, "clean": {"rev-vdW-DF2": 0.02, "r²SCAN+rVV10": 0.02, "optB88-vdW": 0.03, "RPBE": 0.03}}, "top_above_the_free_molecule_eV": {"covered": {"rev-vdW-DF2": -3.0, "r²SCAN+rVV10": -3.38, "optB88-vdW": -2.84, "RPBE": -1.15, "range": "2.23 eV, 86% of their mean size (0.54 eV without RPBE)", "signs": "agree"}, "clean": {"rev-vdW-DF2": -3.47, "r²SCAN+rVV10": -3.92, "optB88-vdW": -3.18, "RPBE": -2.19}}, "top_above_the_products_eV": {"covered": {"rev-vdW-DF2": 0.36, "r²SCAN+rVV10": 0.39, "optB88-vdW": 0.22, "RPBE": 0.32, "range": "0.17 eV, 53% of their mean size (0.17 eV without RPBE)"}, "clean": {"rev-vdW-DF2": 0.7, "r²SCAN+rVV10": 0.76, "optB88-vdW": 0.52, "RPBE": 0.68}}, "reaction_energy_eV": {"covered": {"rev-vdW-DF2": -0.31, "r²SCAN+rVV10": -0.34, "optB88-vdW": -0.16, "RPBE": -0.27, "range": "0.18 eV, 67% of their mean size (0.18 eV without RPBE)", "signs": "agree"}, "clean": {"rev-vdW-DF2": -0.68, "r²SCAN+rVV10": -0.74, "optB88-vdW": -0.48, "RPBE": -0.65}}, "rise_of_the_top_from_the_clean_face_eV": {"rev-vdW-DF2": 0.47, "r²SCAN+rVV10": 0.55, "optB88-vdW": 0.34, "RPBE": 1.04, "range": "0.70 eV, 117% of their mean size (0.21 eV without RPBE)", "signs": "agree"}, "entrance": "PET-MAD pressed the molecule through the layer onto the slab and lifted it off in several ways, and DFT relaxed only the highest point of the lowest one or two, with the height of its centre held and springs that keep its bonds from stretching far, which can raise it. A point whose layer then moved by over 0.8 Å is passed over, so the easiest way in may be lower. It lay 4.0 Å from the slab, and at -0.31 eV against the free molecule in rev-vdW-DF2. So no clear barrier over the gas was seen, but the potential may hide one further in. The layer moved by up to 0.5 Å in that relaxation, so a point further in may lie higher.", "rates": {"about": "By transition-state theory, at kT/h over the highest in free energy of the top and the two sides, with no tunnelling, diffusion or count of equivalent paths. Where two fragments meet, a constant is per site, and is to be multiplied by both coverages. The adsorbate's atoms vibrate harmonically on a rigid slab, with imaginary modes and those under 50 cm⁻¹ raised to that, which understates the entropy of what is loosely bound. They leave out the layer's own vibrations and the entropy of its arrangements.", "°C": [200, 300, 400], "forward": {"rev-vdW-DF2_zero_point_change_to_the_top_eV": -0.04, "rev-vdW-DF2_prefactor_over_the_top_at_300_°C_per_s": "7.8e+12", "log10_rate_constant_per_s": {"rev-vdW-DF2": [12.7, 12.8, 12.9], "r²SCAN+rVV10": [12.8, 12.9, 12.9], "optB88-vdW": [12.6, 12.7, 12.8], "RPBE": [12.7, 12.8, 12.9], "range": [0.2, 0.2, 0.1], "range_without_RPBE": [0.2, 0.2, 0.1]}}, "backward": {"rev-vdW-DF2_zero_point_change_to_the_top_eV": -0.03, "rev-vdW-DF2_prefactor_over_the_top_at_300_°C_per_s": "3.2e+13", "log10_rate_constant_per_s": {"rev-vdW-DF2": [9.9, 10.6, 11.1], "r²SCAN+rVV10": [9.6, 10.4, 10.9], "optB88-vdW": [11.4, 11.8, 12.1], "RPBE": [10.4, 11.0, 11.4], "range": [1.8, 1.4, 1.2], "range_without_RPBE": [1.8, 1.4, 1.2]}}, "from_the_gas": {"about": "Of an ideal gas that is trapped at every collision, and then either leaves or takes this step, on 15 sites a nm². It assumes a free way to where the path begins, which may be a ready hole in the layer, so the real chance may be orders of magnitude lower.", "collisions_per_site_and_s_at_10_Pa": [8400.0, 7600.0, 7000.0], "log10_chance_per_collision_if_the_way_in_is_free": {"rev-vdW-DF2": [0.0, 0.0, 0.0], "r²SCAN+rVV10": [0.0, 0.0, 0.0], "optB88-vdW": [0.0, 0.0, 0.0], "RPBE": [0.0, 0.0, 0.0], "range": [0.0, 0.0, 0.0], "range_without_RPBE": [0.0, 0.0, 0.0]}}}, "in_rev-vdW-DF2": {"apart": {"Si3H8*": "Si to 1 Ni and 1 Si; Si to 2 Ni and 1 Si; H to 1 Ni (×3); Si to 2 Ni", "H*": "H to 2 Ni", "SiH3SiH2SiH2*": "Si to 3 Ni and 2 Si; H to 1 Ni (×4); Si to 2 Ni (×2)"}, "along_the_path": {"before": {"eV_against_the_top_on_the_structures_mesh": -0.05, "parting_Si8–H11_Å": 1.72, "bonded": "Si to 1 Ni and 1 Si; Si to 2 Ni and 1 Si; H to 1 Ni (×3); Si to 2 Ni"}, "top": {"eV_against_the_top_on_the_structures_mesh": 0.0, "parting_Si8–H11_Å": 2.17, "bonded": "Si to 1 Ni and 1 Si; Si to 2 Ni and 1 Si (×2); H to 1 Ni (×3)"}, "after": {"eV_against_the_top_on_the_structures_mesh": 0.0, "parting_Si8–H11_Å": 2.35, "bonded": "Si to 1 Ni and 1 Si; Si to 2 Ni and 1 Si (×2); H to 1 Ni (×2); H to 1 Ni and 1 Si"}}, "at_the_top": {"bonds_to_the_slab_Å": {"Si1–Ni(s)": [2.32], "Si1–Si(s)": [2.88], "Si5–Ni(s)": [2.29, 2.33], "Si5–Si(s)": [2.92], "H6–Ni(s)": [1.59], "Si8–Ni(s)": [2.3, 2.31], "Si8–Si(s)": [2.92], "H10–Ni(s)": [1.6], "H11–Ni(s)": [1.53]}, "own_bonds_Å": {"Si1–H2": 1.52, "Si1–H3": 1.5, "Si1–H4": 1.5, "Si1–Si5": 2.88, "Si5–H6": 1.71, "Si5–H7": 1.5, "Si5–Si8": 2.35, "Si8–H9": 1.49, "Si8–H10": 1.69}, "bader_charge_e": 0.27, "bader_charges_e": {"Si1": 1.98, "Si5": 1.21, "Si8": 1.31}, "work_function_eV": {"the_layer_alone": 5.45, "with_it": 5.3}, "wavenumbers_cm-1": "302i 93 121 160 199 219 233 266 283 312 407 422 435 453 488 516 593 622 653 696 860 905 914 1073 1155 1510 1562 1783 1967 2118 2123 2138 2147", "to_the_nearest_spectators_Å": ["Si1–F(l) 3.16", "Si8–F(l) 3.27", "Si5–F(l) 3.42"], "structure_Å": "Si1 0.00 0.00 1.96; H2 -0.80 -1.28 1.74; H3 -1.02 0.97 2.47; H4 0.92 -0.32 3.10; Si5 1.64 2.34 1.59; H6 3.00 3.22 1.06; H7 2.19 2.00 2.94; Si8 -0.05 3.98 1.53; H9 -0.28 4.81 2.75; H10 -1.49 3.09 1.52; H11 0.95 5.70 0.68; Si(s) -0.40 -0.89 -0.75; Ni(s) 1.07 0.75 0.05; Si(s) 0.64 2.90 -1.10; Ni(s) 2.85 2.58 -0.39; Ni(s) 0.18 5.09 -0.49; Ni(s) -1.56 3.28 -0.06; F(l) 1.71 -2.63 2.38; F(l) -2.69 5.50 2.72; F(l) 4.38 0.61 2.65"}}, "doubts": ["Some of these results are doubtful; see the notes after them."], "notes_on_the_results": {"doubts": ["On PET-MAD 11 of 56 starts of Si3H8* broke up, so it may split where it reaches the slab, as most of those starts put it in a ready hole in the layer. Its state is only the lowest that stayed whole.", "On PET-MAD 71 of 112 starts of Si3H8* on the clean face broke up, so it may split as it lands. Its state is only the lowest that stayed whole."]}, "run_times": ["a search for a fragment's layers with the learned potential PET-MAD (120 atoms): 4,139 s on 16 vCPUs (AMD EPYC).", "anneals by molecular dynamics, and relaxations with a learned potential, and not DFT (84 atoms): 119 s on one shared H100.", "relaxations with a learned potential, and not DFT (84 atoms): 1 s on one shared H100.", "rev-vdW-DF2 relaxation of a slab in our DFT code, 5 runs (84 atoms): 105 to 237 s each on 16 vCPUs (AMD EPYC, Intel Xeon).", "rev-vdW-DF2 single point on a slab in our DFT code, with a search for lower electronic states, 4 runs (84 to 95 atoms): 224 to 964 s each on 16 vCPUs (AMD EPYC, Intel Xeon).", "a search for a fragment's poses with the learned potential PET-MAD (83 atoms): 1,081 s on 16 vCPUs (AMD EPYC).", "a search for a step's saddles with the learned potential PET-MAD, 2 runs (83 to 95 atoms): 940 to 1,583 s each on 16 vCPUs (AMD EPYC, Intel Xeon).", "a search for a fragment's poses among spectators with the learned potential PET-MAD (95 atoms): 1,019 s on 16 vCPUs (AMD EPYC).", "rev-vdW-DF2 search for a saddle and its ends in our DFT code, with the learned potential PET-MAD choosing the steps (95 atoms): 665 s on 16 vCPUs (AMD EPYC).", "r²SCAN+rVV10 single point on a slab in our DFT code, with a search for lower electronic states, 2 runs (84 to 95 atoms): 157 to 165 s each on 16 vCPUs (AMD EPYC).", "optB88-vdW single point on a slab in our DFT code, with a search for lower electronic states, 2 runs (84 to 95 atoms): 48 to 151 s each on 16 vCPUs (AMD EPYC, Intel Xeon).", "RPBE single point on a slab in our DFT code, with a search for lower electronic states, 2 runs (84 to 95 atoms): 37 to 55 s each on 16 vCPUs (AMD EPYC).", "rev-vdW-DF2 force constants of an adsorbate by finite differences in our DFT code, 2 runs (95 atoms): 982 to 1,452 s each on 16 vCPUs (Intel Xeon)."]}